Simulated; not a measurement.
{"formula": "BaVAsO6", "space_group": "P312", "property": "band gap under pressure", "method": {"name": "r²SCAN, from cells of slightly less and more volume with the shape and atoms relaxed, at 0 K", "program": "dft", "known_error": "In our tests of r²SCAN on nine mostly stiff crystals without moments, the gap's dE/d ln V was on average 1.0 eV from the measured one and its dE/dP 7 meV per GPa, though a soft crystal's error per GPa can be many times that."}, "notes": ["The remaining notes are on the crystal's structure and ground state.", "The gap in r²SCAN is typically 20 to 30% too narrow, by our tests."], "caution": "Some of these results are doubtful; see the notes after them.", "structure": {"cell": {"a": 4.983, "c": 5.75}, "sites": [["Ba", "1a", 0, 0, 0], ["V", "1d", "1/3", "2/3", 0.5], ["As", "1f", "2/3", "1/3", 0.5], ["O", "6l", 0.3991, 0.0058, 0.6829]], "relaxed_in": "r²SCAN", "starting_structure": "a calculated one from the Alexandria database"}, "values": {"gap_slope_with_pressure_meV_per_GPa": -4.9, "gap_slope_with_log_volume_eV": 0.51, "least_direct_gap_slope_with_log_volume_eV": 0.51, "hydrostatic_bulk_modulus_GPa": 104}, "ground_state": {"method": "r²SCAN", "program": "dft", "energy_above_hull_meV_per_atom": 83, "band_gap_eV": 1.77, "magnetic_order": "none"}, "notes_on_the_results": {"notes": ["With 2% less and more volume (steps of 0.02 in ln V), and the shape and atoms relaxed, the pressure changes by +2.16 and −2.00 GPa, which is a bulk modulus of 104 GPa. Each 1% of volume changes a by 0.20% and c by 0.61%.", "The r²SCAN gap changes by −11 meV when squeezed and by +9 meV when stretched, so dE/d ln V is 0.51 eV and dE/dP is −4.9 meV per GPa.", "The gap stays direct, so the least direct gap has nearly the same slope.", "A slope of under 1 eV in the volume is within the method's error, so even its sign is unsure.", "The remaining notes are on the crystal's structure and ground state.", "The crystal lies 83 meV per atom above another structure of this formula, one from the Materials Project in space group P2_1/c."]}, "run_times": {"this_property": ["r²SCAN relaxation in a fixed cell, 7 runs (9 atoms, 448 k-points): from 10 s (2 steps) to 21 s (4 steps) on 16 vCPUs (Intel Xeon), summing to 99 s.", "r²SCAN single point with band energies, 3 runs (9 atoms, 81 k-points, bands at 38 k-points): 12 s each on 4 vCPUs (Intel Xeon), summing to 36 s.", "Together these used 29 vCPU-minutes."]}}